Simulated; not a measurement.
{"formula": "CuNpCl6", "space_group": "C2/m", "property": "effective masses", "method": {"name": "r²SCAN+rVV10 without spin–orbit coupling or phonons, as the bare bands' conductivity masses, averaged over each edge's carriers at 300 K", "program": "The DFT code and BoltzTraP2 26.3.1"}, "notes": ["A carrier's mass is the harmonic mean over directions.", "The distance to the next band is the least at one k-point, among the states within 0.1 eV of the edge.", "A density-of-states mass is that of one band with both spins which would hold as many carriers.", "The moments are held in their order, which a real crystal may have lost at 300 K. Another order, even of nearly the same energy, can halve or double a heavy mass.", "Values are capped at 50 mₑ. A heavier mass is only rough, and the interpolation's noise can make it far too light.", "In reality an actinide's 5f bands are much changed by spin–orbit coupling and by correlation, which are left out, so the figures for any edge that is made of them are only a rough guide.", "Coordinates of k are in the reciprocal axes of the conventional cell.", "The remaining notes are on the crystal's structure and ground state.", "r²SCAN binds monovalent Cu in halides too weakly against divalent Cu and the metal, by 0.3 to 0.5 eV for each Cu atom in our tests against measurement. So it makes the real CuCl, CuBr and CuI unstable, and halides with less Cu too stable.", "A partly filled 5f shell has several states in r²SCAN, and a calculation can end in one that is up to 0.1 eV per atom above the lowest, with another gap and another ranking of the magnetic orders.", "The ground state's moments on neptunium are the spins alone, without the orbital moments that spin–orbit coupling brings. The real moments on neptunium, and their order, may be quite different, or they may vanish.", "r²SCAN puts the filled 5f levels of neptunium too high and the empty ones too low, so the real gap may be much wider than r²SCAN's, as it was by 1.5 to 2 eV in our tests of three dioxides.", "With spin–orbit coupling a gap in r²SCAN+rVV10 is usually too narrow, so it needn't be nearer the real one than the gap without.", "r²SCAN+rVV10 can choose the wrong magnetic order, or give one to a crystal that really has none."], "caution": "Some of these results are doubtful; see the notes after them.", "values": {"electron_mass_mₑ": 13, "electron_masses_by_direction_mₑ": {"at 5° from [101]": 9.2, "along b": 9.3, "at 5° from [10−1]": "over 50"}, "electron_mass_within_layers_mₑ": 17, "electron_density_of_states_mass_mₑ": 12, "effective_density_of_conduction_states_at_300_K_per_cm3": 1.1e+21, "conduction_bottom_at": "near k = (0.08, 0.58, 0.42)", "distance_to_the_next_conduction_band_of_its_spin_eV": 0.76, "distance_to_the_conduction_bottom_of_the_other_spin_eV": 1.46, "hole_mass_mₑ": 9.7, "hole_masses_by_direction_mₑ": {"along [101]": 4.7, "along b": 19, "along [10−1]": 23}, "hole_mass_within_layers_mₑ": 7.8, "hole_density_of_states_mass_mₑ": 9.5, "effective_density_of_valence_states_at_300_K_per_cm3": 7.4e+20, "valence_top_at": "zone-boundary point k = (0.5, 0.5, −0.5)", "distance_to_the_next_valence_band_of_its_spin_eV": 0.0, "distance_to_the_valence_top_of_the_other_spin_eV": 0.46}, "structure": {"cell": {"a": 6.425, "b": 10.627, "c": 6.425, "beta": 111.05}, "sites": [["Cu", "2a", 0, 0, 0], ["Np", "2d", 0, 0.5, 0.5], ["Cl", "4i", 0.2648, 0, 0.743], ["Cl", "8j", 0.2157, 0.1585, 0.2243]], "relaxed_in": "r²SCAN+rVV10", "starting_structure": "a calculated one from the Alexandria database"}, "ground_state": {"method": "r²SCAN+rVV10", "program": "dft", "energy_above_hull_meV_per_atom": 31, "magnetic_order": "ferrimagnetic"}, "notes_on_the_results": {"notes": ["Electrons, whose edge lies at a point near k = (0.08, 0.58, 0.42): 9.21 mₑ at 5° from [101], 9.29 along b and 150 at 5° from [10−1], with a harmonic mean of 13.5. Within the layers the mass runs from 9.21 mₑ at 5° from [101] to 150 at 5° from [10−1], with a harmonic mean of 17.4, or 15.6 with the heavier counted as 50. Their density-of-states mass, that of one band with both spins which would hold as many carriers as all their valleys do, is 12.3 mₑ. At the edge's own wavevector, the next band of its spin lies 0.88 eV higher. Among the states within 0.1 eV of the edge, that vertical distance falls to about 0.76 eV. The other spin's edge lies about 1.46 eV higher.", "HSE06 puts the conduction bottom at zone-boundary point k = (0, 1, 0.5), so the electrons' masses may differ from these.", "HSE06 puts the valence top at Γ, so the holes' masses may differ from these.", "The gap of these bands, 0.75 eV, is well under HSE06's, 2.50, so their edges may be other states than the real ones, or have other shapes."], "on_the_method": {"known_error": "We have no test on magnets or on bands as narrow as its electrons' and holes', whose masses depend strongly on the functional, and whose real carriers often hop as small polarons."}}, "run_times": {"this_property": ["r²SCAN+rVV10 single point with band energies, 5 runs (8 atoms, 192 k-points, spin-polarised): from 29 s (bands at 84 k-points) to 84 s (bands at 320 k-points) on 16 vCPUs, summing to 5.5 min.", "BoltzTraP2, band interpolation and Boltzmann transport (8 atoms, 5 bands, 344 irreducible k-points): 6 s on 4 vCPUs (AMD EPYC).", "Together these used 88 vCPU-minutes."]}}